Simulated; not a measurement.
{"formula": "Li2Fe2Si4O11", "space_group": "P-1", "property": "electric field gradients and quadrupole couplings", "method": {"name": "r²SCAN+U (U = 2.5 eV on Fe)", "program": "dft", "known_error": "In our tests on 74 crystals, none a known magnet or with a U, 83 quadrupole couplings lay typically 10% from the measured ones, but small ones can be far off, and in four salts with nearly degenerate d orbitals Fe's Mössbauer splittings were mostly 1.6 to 3 times too large."}, "notes": ["The gradients are for atoms at rest. Vzz is the tensor's principal value of largest size. A coupling is the size of eQVzz/h, for the isotope's tabulated quadrupole moment Q (Stone, IAEA, INDC(NDS)-0833, 2021). A site's number counts its element's sites in the structure's order.", "The gradients are those of the magnetic state, whose order, uneven filling of the orbitals or slight distortion can give a site a gradient or an asymmetry that the structure's symmetry forbids. Where it makes a site's atoms differ, the largest is given. An NQR line leaves out the hyperfine field of that order, which would split it.", "The remaining notes are on the crystal's structure and ground state.", "In our tests on oxides, the gap in r²SCAN with a U missed measured ones by 0.5 eV on average, and was about as often too wide as too narrow.", "r²SCAN+U can choose the wrong magnetic order, or give one to a crystal that really has none."], "caution": "Some of these results are doubtful; see the notes after them.", "structure": {"cell": {"a": 6.992, "b": 7.456, "c": 8.673, "alpha": 99.78, "beta": 101.13, "gamma": 103.85}, "sites": [["Li", "2i", 0.105, 0.2934, 0.1981], ["Li", "2i", 0.3719, 0.7593, 0.8434], ["Fe", "2i", 0.1262, 0.8835, 0.6027], ["Fe", "2i", 0.3818, 0.1236, 0.3906], ["Si", "2i", 0.0259, 0.7231, 0.2282], ["Si", "2i", 0.2578, 0.1111, 0.9671], ["Si", "2i", 0.2635, 0.4746, 0.5981], ["Si", "2i", 0.4618, 0.7269, 0.2311], ["O", "2i", 0.0832, 0.9104, 0.3708], ["O", "2i", 0.1009, 0.2423, 0.9375], ["O", "2i", 0.1054, 0.4589, 0.7197], ["O", "2i", 0.1758, 0.9054, 0.8451], ["O", "2i", 0.1796, 0.3114, 0.4352], ["O", "2i", 0.2159, 0.656, 0.1832], ["O", "2i", 0.3113, 0.1215, 0.1552], ["O", "2i", 0.3178, 0.6946, 0.5915], ["O", "2i", 0.4379, 0.086, 0.6264], ["O", "2i", 0.474, 0.2314, 0.9341], ["O", "2i", 0.4675, 0.4494, 0.7149]], "relaxed_in": "r²SCAN+U (U = 2.5 eV on Fe)", "starting_structure": "a calculated one from the Materials Project"}, "values": {"sites": {"Li1": {"Vzz_1e21_V_per_m2": -0.135, "asymmetry": 0.68, "Vzz_axis": "at 21° to its shortest bond (to O)", "isotope": "7Li", "quadrupole_coupling_size_MHz": 0.13, "highest_NQR_line_MHz": 0.07}, "Li2": {"Vzz_1e21_V_per_m2": 0.22, "asymmetry": 0.17, "Vzz_axis": "at 74° to its shortest bond (to O)", "isotope": "7Li", "quadrupole_coupling_size_MHz": 0.214, "highest_NQR_line_MHz": 0.108}, "Fe1": {"Vzz_1e21_V_per_m2": 12.9, "asymmetry": 0.45}, "Fe2": {"Vzz_1e21_V_per_m2": 14.4, "asymmetry": 0.47}, "Si1": {"Vzz_1e21_V_per_m2": -1.24, "asymmetry": 0.38}, "Si2": {"Vzz_1e21_V_per_m2": -3.63, "asymmetry": 0.7}, "Si3": {"Vzz_1e21_V_per_m2": -4.26, "asymmetry": 0.83}, "Si4": {"Vzz_1e21_V_per_m2": -1.35, "asymmetry": 0.72}, "O1": {"Vzz_1e21_V_per_m2": 4.16, "asymmetry": 0.2, "isotope": "17O", "quadrupole_coupling_size_MHz": 2.58, "highest_NQR_line_MHz": 0.767}, "O2": {"Vzz_1e21_V_per_m2": 7.58, "asymmetry": 0.6, "isotope": "17O", "quadrupole_coupling_size_MHz": 4.69, "highest_NQR_line_MHz": 1.33}, "O3": {"Vzz_1e21_V_per_m2": 7.43, "asymmetry": 0.55, "isotope": "17O", "quadrupole_coupling_size_MHz": 4.6, "highest_NQR_line_MHz": 1.31}, "O4": {"Vzz_1e21_V_per_m2": 4.97, "asymmetry": 0.4, "isotope": "17O", "quadrupole_coupling_size_MHz": 3.08, "highest_NQR_line_MHz": 0.896}, "O5": {"Vzz_1e21_V_per_m2": 4.32, "asymmetry": 0.79, "isotope": "17O", "quadrupole_coupling_size_MHz": 2.67, "highest_NQR_line_MHz": 0.731}, "O6": {"Vzz_1e21_V_per_m2": 8.14, "asymmetry": 0.47, "isotope": "17O", "quadrupole_coupling_size_MHz": 5.04, "highest_NQR_line_MHz": 1.45}, "O7": {"Vzz_1e21_V_per_m2": 5.89, "asymmetry": 0.38, "isotope": "17O", "quadrupole_coupling_size_MHz": 3.65, "highest_NQR_line_MHz": 1.07}, "O8": {"Vzz_1e21_V_per_m2": 4.28, "asymmetry": 0.72, "isotope": "17O", "quadrupole_coupling_size_MHz": 2.65, "highest_NQR_line_MHz": 0.733}, "O9": {"Vzz_1e21_V_per_m2": 3.58, "asymmetry": 0.13, "isotope": "17O", "quadrupole_coupling_size_MHz": 2.21, "highest_NQR_line_MHz": 0.662}, "O10": {"Vzz_1e21_V_per_m2": 7.58, "asymmetry": 0.58, "isotope": "17O", "quadrupole_coupling_size_MHz": 4.69, "highest_NQR_line_MHz": 1.33}, "O11": {"Vzz_1e21_V_per_m2": 8.03, "asymmetry": 0.3, "isotope": "17O", "quadrupole_coupling_size_MHz": 4.97, "highest_NQR_line_MHz": 1.47}}}, "ground_state": {"method": "r²SCAN+U", "program": "dft", "energy_above_hull_meV_per_atom": 5, "magnetic_order": "ferromagnetic", "kind_of_order_is_decided_in_this_method": false}, "notes_on_the_results": {"notes": ["Where the asymmetry is near 1, Vzz's sign and axis say little.", "The remaining notes are on the crystal's structure and ground state.", "Learned potentials relaxed some other structures of this formula and put them higher, and DFT didn't calculate them, so one may still be lower.", "The magnetic order is undecided, since the lowest states are too close to rank with confidence.", "The gap depends on the order: in r²SCAN+U and on the same k-points, another state, with opposed spins and no net moment, has a gap that is 0.10 eV wider.", "The electrons with a U may settle in several states, and this is the lowest that a search found in this cell."]}, "run_times": {"this_property": ["r²SCAN+U single point with electric field gradients (38 atoms, 120 k-points, spin-polarised): 2.1 min on 16 vCPUs (Intel Xeon)."]}}